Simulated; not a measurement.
{"formula": "YbUO4", "space_group": "R-3m", "property": "band gap", "method": {"name": "HSE06, without phonons or spin–orbit coupling", "program": "dft", "known_error": "We have no test on such magnets, and in our tests on four magnetic dioxides of actinides HSE06 missed the measured gap by 0.3 eV on average."}, "notes": ["The least direct gap is taken within one spin.", "HSE06 with spin–orbit coupling isn't set up here for magnets.", "Spin–orbit coupling, which is left out, splits a partly filled f shell, and may change this gap markedly.", "Coordinates of k are in the reciprocal axes of the conventional cell.", "The remaining notes are on the crystal's structure and ground state.", "r²SCAN binds trivalent Yb too weakly, by about 0.6 eV for each Yb atom beyond its usual error, and divalent YbCl₂ by 0.4, in our tests against measurement. It also puts Yb's filled 4f levels too high, which narrows the gap of a compound of divalent Yb or closes it.", "The ground state's moments on uranium are the spins alone, without the orbital moments that spin–orbit coupling brings. The real moments on uranium, and their order, may be quite different, or they may vanish.", "An order of f orbitals can distort a crystal far more here than it really does.", "r²SCAN+U can choose the wrong magnetic order, or give one to a crystal that really has none."], "caution": "The crystal's structure or ground state is in some doubt; see the notes after the results.", "values": {"band_gap_eV": 1.95, "gap_type": "indirect", "valence_top_at": "Γ", "conduction_bottom_at": "zone-boundary point k = (0, 0.5, 1)", "least_direct_gap_eV": 2.1, "least_direct_gap_at": "Γ", "band_gap_with_spin_orbit_eV": null, "sizes_of_the_largest_moments_within_atomic_spheres_μB": {"Yb": 0.97, "U": 0.85}}, "structure": {"cell": {"a": 3.852, "c": 17.634}, "sites": [["Yb", "3a", 0, 0, 0], ["U", "3b", 0, 0, 0.5], ["O", "6c", 0, 0, 0.1313], ["O", "6c", 0, 0, 0.3809]], "relaxed_in": "r²SCAN+U (U = 1 eV on uranium)", "starting_structure": "a calculated one from the Alexandria database"}, "ground_state": {"method": "r²SCAN+U", "program": "dft", "energy_above_hull_meV_per_atom": 0, "band_gap_eV": 0.0, "band_gap_with_spin_orbit_eV": 0.0, "magnetic_order": "ferrimagnetic", "kind_of_order_is_decided_in_this_method": false}, "notes_on_the_results": {"notes": ["Both edges belong to the spin of the negative moments.", "The structure was relaxed as a metal's, since r²SCAN+U leaves it no gap.", "The remaining notes are on the crystal's structure and ground state.", "Learned potentials relaxed some other structures of this formula and put them higher, and DFT didn't calculate them, so one may still be lower.", "The magnetic order is undecided, since the runs disagree on how the lowest states rank.", "An order of the f orbitals strains the crystal by up to 1.2% and shifts atoms by up to 0.01 Å, which is averaged out in the structure that is given.", "The crystal comes out as a metal with its U, which suits insulators: a U favours moments, and an order of charges or orbitals that would open a gap can be missed."]}, "run_times": {"this_property": ["HSE06 single point with band energies, with its SCF unconverged, 4 runs (6 atoms, 196 k-points, spin-polarised): from 21 s to 46 s (both of those: bands at 12 k-points) on 16 vCPUs, summing to 2.0 min.", "HSE06 single point with band energies, 2 runs (6 atoms, 196 k-points, spin-polarised): 6.6 min (bands at 5 k-points) and 7.6 min (bands at 12 k-points) on 16 vCPUs.", "PBEsol+U single point, 2 runs (6 atoms, 32 k-points, spin-polarised): 5 to 23 s each on 4 vCPUs (AMD EPYC).", "PBEsol+U search for the lowest filling of the orbitals (6 atoms, 32 k-points, spin-polarised, light settings): 16 s on 4 vCPUs (AMD EPYC).", "Together these used 4.4 vCPU-hours."]}}